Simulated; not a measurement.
{"material": "amorphous SiO₂/largely crystalline HfO₂ with an oxide layer of 75% Ce and 25% Ac", "family": "dipole layers between amorphous silica and largely crystalline hafnia", "design": {"dopant": "Ac", "codopant": "Ce", "share": 75}, "added_cations_1e14_per_cm2": {"Ac": 1.81, "Ce": 5.44}, "method": "Learned potentials made this structure. NEP89 quenched the two films, and PET-MAD relaxed them, and then, with every mass set to 25 u, melted the middle of the stack at 5000 K, held it at 3200 K for 4.5 ps, cooled it to 1400 K in 9 ps and then to 100 K, and relaxed it. r²SCAN at 500 eV (PAW, Γ point, dipole correction) then relaxed it for up to 12 steps, towards 0.12 eV/Å. Atoms tagged 0 stayed where the potentials put them, and those tagged 2 moved as one body. The undoped stacks' and crystalline oxides' values were calculated beforehand in the DFT code, with the same PAW files. A threshold shift is the vacuum step of a blank, which is the same stack with a layer of HfO₂, less this stack's.", "check_against_measurements": "This method missed its check: for six elements, differences between mean shifts were 0.32 V off, where 0.25 was allowed and predicting no change gives 0.44. That supports a large change's direction, and not its size. The other quantities are unchecked. No measured shift was compared for Ac. No measured shift was compared for Ce.", "limits": "There is no silicon channel, gate metal or fixed charge, and the layer was put at the interface by hand. The potentials have no explicit long-range electrostatics. PET-MAD's energies favour large dipoles more than r²SCAN's do, so it probably exaggerates differences between layers. The slab's free faces can set its gap. The melt's height is fixed by an assumed volume for each oxide, which the added thickness mostly repeats.", "note": "This is one small glass. Its step scatters from glass to glass by 0.6 to 1.2 V, depending on the layer, so only the mean of many is a prediction. A state's shares are as the DFT code divides it among the atoms, and another division would give other shares.", "zero_of_the_shifts": "The blank only adds HfO₂ to HfO₂, which should shift nothing, yet its vacuum step lies 0.26 ± 0.05 V from that of the stack with no layer, for an unknown cause. So the zero of these shifts is unsure by about that much, and those from the blank were mostly more negative than the measured ones.", "threshold_shift_of_all_cells_V": {"mean": -0.595, "standard_error": 0.069, "cells": 121, "mean_from_the_stack_with_no_layer": -0.328}, "r2SCAN": {"vacuum_step_hafnia_less_silica_eV": -1.086, "slab_gap_eV": 1.437, "highest_filled_state_shares": {"O": 0.95, "Si": 0.0, "Hf": 0.04, "Ce": 0.01, "Ac": 0.0}, "lowest_empty_state_shares": {"O": 0.03, "Si": 0.0, "Hf": 0.0, "Ce": 0.96, "Ac": 0.0}, "threshold_shift_V": -0.085, "largest_force_left_eV_per_angstrom": 0.059, "dopants": {"Ac": {"effective_coordination_number": 6.84, "oxygen_bond_angstrom": 2.597, "share_of_its_oxygens_on_Si": 0.2, "share_of_its_oxygens_on_Hf": 0.87}, "Ce": {"effective_coordination_number": 4.6, "oxygen_bond_angstrom": 2.201, "share_of_its_oxygens_on_Si": 0.26, "share_of_its_oxygens_on_Hf": 0.81}}, "Si_O_Si_bridges": 42, "oxygens_on_one_Si": 12, "O_O_bonds": 0}, "structure_from_the_learned_potentials": {"cell_angstrom": [10.5, 10.5, 29.0], "elements": "O O O O O Si Si O O O O O O O Si O O Si O O O Si Si Si Si O O Si O O O Si O Si O O O O O O O Si O O O Si O Si O O Si Si O O Si O Si O O Si Si O O O Si O Si O O Si O Si Hf Hf Hf Hf Hf O O O O Hf O O Hf O Hf Hf Hf O O O O Hf O Hf O O O O O O O O O O O O O O O Hf Hf O Hf O Hf O O O Hf O Hf O O O O Hf O Hf O Hf Hf Hf O O O O O O O O O Hf O Ce Ce O Ce O O Ac O Ce O O O O O O O Ac O O Ce Ce O", "tags": "11101111001111100001111010001011000001101101100001000001001011000110000121212121212221212211122211122221221121121221221211112211111121221221221111111111111111111111111", "positions_angstrom": [[2.259, 7.718, 10.306], [1.78, 7.859, 16.312], [2.101, 4.555, 9.812], [6.349, 4.383, 5.525], [7.084, 9.027, 8.99], [1.884, 7.285, 14.767], [1.752, 3.687, 11.16], [0.536, 0.004, 15.286], [3.03, 7.819, 5.877], [0.044, 4.913, 8.255], [2.391, 10.287, 10.163], [7.402, 4.258, 15.41], [9.436, 0.088, 9.761], [7.927, 4.877, 10.743], [3.996, 1.71, 13.594], [4.617, 9.996, 6.046], [5.6, 1.878, 5.531], [1.66, 4.864, 8.312], [2.139, 3.711, 7.279], [3.274, 0.868, 12.416], [6.691, 6.899, 11.876], [8.008, 3.268, 10.459], [2.463, 8.916, 9.244], [7.954, 4.515, 5.789], [6.605, 5.837, 10.684], [3.749, 8.804, 8.226], [10.024, 2.492, 7.211], [2.183, 3.877, 5.658], [6.9, 2.86, 9.356], [4.959, 3.397, 7.604], [9.586, 7.098, 12.152], [1.981, 0.682, 11.463], [3.728, 3.622, 5.228], [8.817, 10.15, 5.925], [9.662, 0.844, 5.193], [1.021, 2.878, 5.063], [1.15, 9.013, 8.224], [5.411, 4.755, 11.05], [6.424, 6.507, 9.19], [2.187, 6.271, 7.716], [1.467, 2.122, 10.91], [4.648, 3.381, 11.394], [5.723, 0.973, 8.004], [9.515, 8.273, 9.595], [5.201, 2.526, 12.727], [6.803, 7.678, 8.076], [1.872, 5.429, 5.25], [10.202, 9.527, 8.708], [5.679, 7.827, 6.907], [3.371, 6.951, 14.214], [5.149, 3.364, 5.977], [10.038, 2.383, 5.583], [9.385, 9.998, 7.426], [8.171, 4.303, 7.404], [5.798, 0.552, 6.422], [4.521, 2.427, 10.07], [9.48, 3.697, 8.153], [8.848, 3.365, 5.043], [0.828, 0.085, 12.43], [4.233, 8.568, 6.712], [8.304, 9.366, 10.051], [9.381, 3.097, 9.633], [7.244, 10.468, 6.042], [8.555, 5.945, 5.272], [9.135, 7.288, 5.992], [3.183, 3.814, 11.934], [5.502, 2.393, 8.757], [8.223, 7.359, 7.351], [0.26, 7.228, 6.17], [1.817, 6.752, 6.205], [8.934, 8.699, 5.19], [0.357, 9.831, 13.808], [0.99, 1.354, 23.521], [6.894, 2.974, 16.912], [3.585, 3.104, 22.436], [0.828, 9.615, 17.623], [8.833, 6.604, 22.413], [9.958, 8.268, 18.641], [2.468, 4.853, 22.14], [6.724, 9.398, 14.018], [7.713, 4.855, 22.128], [7.894, 8.0, 13.063], [4.956, 3.108, 23.909], [7.398, 10.098, 23.946], [6.25, 1.352, 23.532], [8.666, 10.031, 20.317], [3.586, 6.606, 22.433], [2.127, 1.758, 19.112], [8.831, 10.104, 22.412], [2.142, 3.102, 23.957], [0.789, 0.271, 19.408], [4.791, 1.0, 17.677], [5.835, 6.668, 15.666], [6.25, 4.854, 23.529], [10.2, 3.104, 23.888], [0.994, 4.851, 23.523], [2.264, 0.561, 17.356], [8.853, 6.609, 20.288], [4.428, 8.077, 17.81], [4.995, 1.36, 21.951], [4.995, 8.354, 21.949], [7.399, 6.604, 23.944], [2.141, 6.604, 23.95], [9.57, 0.157, 17.492], [7.714, 8.353, 22.125], [10.242, 1.357, 21.931], [9.282, 9.529, 13.647], [2.308, 3.098, 17.541], [10.243, 8.358, 21.933], [5.007, 3.35, 16.355], [8.347, 6.74, 14.524], [6.252, 8.351, 23.528], [3.505, 1.989, 16.356], [7.398, 3.105, 23.946], [0.994, 8.355, 23.52], [7.454, 1.252, 15.876], [3.583, 10.107, 22.432], [4.954, 10.107, 23.904], [1.312, 8.492, 13.748], [2.14, 10.104, 23.953], [0.337, 4.039, 17.516], [3.482, 6.732, 20.08], [7.783, 6.185, 16.372], [3.845, 10.135, 20.288], [10.201, 6.605, 23.887], [4.954, 6.606, 23.909], [3.74, 2.493, 20.074], [7.971, 8.328, 19.336], [8.56, 3.341, 20.376], [2.874, 6.798, 17.865], [6.602, 2.485, 18.996], [4.752, 8.321, 19.791], [8.831, 3.105, 22.413], [5.252, 1.11, 19.639], [2.467, 1.356, 22.138], [10.242, 4.852, 21.935], [1.227, 5.684, 18.524], [2.469, 8.358, 22.14], [4.993, 4.859, 21.95], [1.916, 8.377, 18.84], [10.198, 10.11, 23.886], [7.714, 1.353, 22.135], [7.867, 2.403, 11.778], [9.585, 1.453, 15.92], [9.034, 2.777, 17.502], [4.598, 5.236, 14.964], [0.597, 7.133, 20.021], [7.601, 7.976, 17.38], [0.968, 6.832, 11.806], [7.029, 4.918, 17.897], [9.641, 5.417, 16.657], [5.836, 9.449, 16.317], [0.622, 4.502, 11.944], [7.566, 0.8, 13.262], [6.276, 9.73, 19.244], [7.72, 9.551, 11.519], [4.55, 0.756, 14.79], [3.25, 5.466, 16.469], [0.941, 6.079, 14.246], [3.125, 2.769, 14.463], [0.307, 3.08, 15.72], [9.636, 4.511, 14.057], [6.377, 7.058, 19.844], [9.193, 1.844, 13.967], [6.929, 4.788, 19.94], [9.318, 1.427, 19.473], [0.514, 2.911, 19.287]]}, "structure_after_r2SCAN": {"cell_angstrom": [10.5, 10.5, 29.0], "elements": "O O O O O Si Si O O O O O O O Si O O Si O O O Si Si Si Si O O Si O O O Si O Si O O O O O O O Si O O O Si O Si O O Si Si O O Si O Si O O Si Si O O O Si O Si O O Si O Si Hf Hf Hf Hf Hf O O O O Hf O O Hf O Hf Hf Hf O O O O Hf O Hf O O O O O O O O O O O O O O O Hf Hf O Hf O Hf O O O Hf O Hf O O O O Hf O Hf O Hf Hf Hf O O O O O O O O O Hf O Ce Ce O Ce O O Ac O Ce O O O O O O O Ac O O Ce Ce O", "tags": "11101111001111100001111010001011000001101101100001000001001011000110000121212121212221212211122211122221221121121221221211112211111121221221221111111111111111111111111", "positions_angstrom": [[2.289, 7.713, 10.281], [1.832, 7.752, 16.207], [2.157, 4.56, 9.791], [6.349, 4.383, 5.525], [7.073, 9.026, 8.994], [1.989, 7.232, 14.657], [1.792, 3.673, 11.115], [0.666, -0.055, 15.181], [3.03, 7.819, 5.877], [0.044, 4.913, 8.255], [2.421, 10.293, 10.1], [7.494, 4.137, 15.289], [9.449, 0.093, 9.756], [7.929, 4.876, 10.698], [4.057, 1.64, 13.518], [4.617, 9.996, 6.046], [5.6, 1.878, 5.531], [1.66, 4.864, 8.312], [2.139, 3.711, 7.279], [3.341, 0.81, 12.334], [6.72, 6.904, 11.832], [8.014, 3.261, 10.458], [2.468, 8.913, 9.223], [7.954, 4.515, 5.789], [6.614, 5.837, 10.65], [3.749, 8.804, 8.226], [10.024, 2.492, 7.211], [2.183, 3.877, 5.658], [6.897, 2.828, 9.375], [4.959, 3.397, 7.604], [9.66, 7.127, 12.042], [2.028, 0.665, 11.404], [3.728, 3.622, 5.228], [8.817, 10.15, 5.925], [9.662, 0.844, 5.193], [1.021, 2.878, 5.063], [1.15, 9.013, 8.224], [5.41, 4.772, 11.039], [6.411, 6.497, 9.163], [2.187, 6.271, 7.716], [1.518, 2.112, 10.871], [4.654, 3.395, 11.37], [5.723, 0.973, 8.004], [9.5, 8.272, 9.566], [5.217, 2.537, 12.684], [6.803, 7.678, 8.076], [1.872, 5.429, 5.25], [10.202, 9.527, 8.708], [5.679, 7.827, 6.907], [3.49, 6.948, 14.134], [5.149, 3.364, 5.977], [10.038, 2.383, 5.583], [9.385, 9.998, 7.426], [8.171, 4.303, 7.404], [5.798, 0.552, 6.422], [4.5, 2.443, 10.05], [9.48, 3.697, 8.153], [8.848, 3.365, 5.043], [0.873, 0.038, 12.341], [4.233, 8.568, 6.712], [8.312, 9.373, 10.03], [9.384, 3.083, 9.628], [7.244, 10.468, 6.042], [8.555, 5.945, 5.272], [9.135, 7.288, 5.992], [3.194, 3.838, 11.93], [5.499, 2.392, 8.754], [8.223, 7.359, 7.351], [0.26, 7.228, 6.17], [1.817, 6.752, 6.205], [8.934, 8.699, 5.19], [0.439, 9.776, 13.72], [1.056, 1.216, 23.372], [6.965, 2.877, 16.782], [3.65, 2.966, 22.287], [0.92, 9.498, 17.523], [8.899, 6.466, 22.264], [10.03, 8.154, 18.518], [2.534, 4.715, 21.991], [6.828, 9.311, 13.985], [7.779, 4.717, 21.979], [7.979, 7.936, 13.018], [5.021, 2.97, 23.76], [7.463, 9.96, 23.797], [6.315, 1.214, 23.383], [8.724, 9.895, 20.175], [3.651, 6.468, 22.284], [2.204, 1.615, 19.02], [8.897, 9.966, 22.263], [2.208, 2.964, 23.808], [0.861, 0.122, 19.3], [4.888, 0.919, 17.555], [5.943, 6.544, 15.563], [6.316, 4.716, 23.38], [10.265, 2.966, 23.739], [1.06, 4.713, 23.374], [2.356, 0.448, 17.264], [8.918, 6.473, 20.138], [4.484, 7.916, 17.686], [5.06, 1.222, 21.802], [5.061, 8.216, 21.8], [7.464, 6.466, 23.795], [2.206, 6.466, 23.801], [9.661, 0.039, 17.364], [7.78, 8.215, 21.976], [10.308, 1.219, 21.782], [9.366, 9.451, 13.612], [2.406, 2.995, 17.475], [10.308, 8.22, 21.784], [5.08, 3.28, 16.222], [8.44, 6.603, 14.4], [6.317, 8.213, 23.379], [3.578, 1.916, 16.269], [7.464, 2.967, 23.797], [1.06, 8.217, 23.371], [7.547, 1.175, 15.725], [3.649, 9.969, 22.283], [5.02, 9.969, 23.755], [1.4, 8.438, 13.641], [2.205, 9.966, 23.804], [0.414, 3.908, 17.416], [3.562, 6.581, 19.945], [7.885, 6.074, 16.26], [3.908, 10.017, 20.132], [10.266, 6.467, 23.738], [5.02, 6.468, 23.76], [3.822, 2.375, 19.954], [8.033, 8.2, 19.205], [8.621, 3.228, 20.225], [2.931, 6.645, 17.743], [6.641, 2.408, 18.885], [4.811, 8.186, 19.652], [8.897, 2.967, 22.264], [5.332, 0.985, 19.515], [2.532, 1.218, 21.989], [10.308, 4.714, 21.786], [1.292, 5.551, 18.42], [2.535, 8.22, 21.99], [5.058, 4.721, 21.801], [1.998, 8.238, 18.73], [10.264, 9.972, 23.737], [7.779, 1.215, 21.986], [7.882, 2.447, 11.809], [9.683, 1.349, 15.812], [9.094, 2.66, 17.394], [4.683, 5.163, 14.821], [0.653, 7.018, 19.893], [7.694, 7.855, 17.256], [1.045, 6.777, 11.773], [7.121, 4.808, 17.763], [9.736, 5.296, 16.538], [5.893, 9.349, 16.258], [0.627, 4.482, 11.845], [7.611, 0.742, 13.232], [6.338, 9.597, 19.091], [7.756, 9.549, 11.51], [4.694, 0.704, 14.672], [3.29, 5.352, 16.312], [1.074, 6.021, 14.082], [3.124, 2.632, 14.39], [0.409, 2.954, 15.638], [9.698, 4.381, 13.956], [6.44, 6.918, 19.698], [9.315, 1.717, 13.858], [6.983, 4.646, 19.81], [9.393, 1.291, 19.34], [0.58, 2.759, 19.172]]}, "run_times": ["melt and quench of 2 cells with the learned potential PET-MAD, 64 runs (167 atoms): 2,176 to 5,663 s each on 4 vCPUs (AMD EPYC, Intel Xeon).", "r²SCAN relaxation, 126 runs (167 atoms): 623 to 8,731 s each on 16 vCPUs (AMD EPYC, Intel Xeon).", "HSE06 single point, 4 runs (167 atoms): 1,169 to 1,828 s each on 16 vCPUs (AMD EPYC, Intel Xeon).", "r²SCAN relaxation, with no result as it passed its time limit: 21,604 s on 16 vCPUs (Intel Xeon)."]}